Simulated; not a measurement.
{"formula": "HfNi12Zn2Ga", "space_group": "P4/mmm", "property": "magnetic ground state among collinear orders", "method": {"name": "r²SCAN", "program": "dft", "known_error": "On metals of V to Ni other than oxides and halides in our tests, it told rightly whether a magnet has a net moment or is an antiferromagnet in 82 of 96, made strong magnets' net moments 14% too large on average, and gave moments to 13 of 22 that have no magnetic order. Its competing phases and elements may have used any of our builds. Put on one zero, their energies agreed within 0.13 meV per atom in nine of ten, but about one magnetic run in fifty ended in another state."}, "notes": ["The moments are spins alone, and a site's is that within a sphere whose radius is about 0.4 of its atom's shortest bond.", "A label such as Ni1 counts that element's sites, in the structure's order.", "The values with spin–orbit coupling rest on a further run, with no atom moved and the spins started along c. All the others leave it out.", "Moments that are too large can reverse the polarisation's sign, as they do in iron.", "In our tests r²SCAN made most magnetic metals' net moments too large, a few by over half. A weak moment can be several times too large, and even a large one may not be real."], "caution": "Some of these results are doubtful; see the notes after them.", "structure": {"cell": {"a": 3.6, "c": 14.119}, "sites": [["Hf", "1a", 0, 0, 0], ["Ni", "1c", 0.5, 0.5, 0], ["Ni", "1d", 0.5, 0.5, 0.5], ["Ni", "2h", 0.5, 0.5, 0.2555], ["Ni", "4i", 0, 0.5, 0.1343], ["Ni", "4i", 0, 0.5, 0.3778], ["Zn", "2g", 0, 0, 0.2564], ["Ga", "1b", 0, 0, 0.5]], "relaxed_in": "r²SCAN", "starting_structure": "a calculated one, made by putting other elements into a structure from the Materials Project or the Crystallography Open Database and relaxing it with the learned potential PET-OMat"}, "values": {"magnetic_order": "ferromagnetic", "kind_of_order_is_decided_in_this_method": false, "net_moment_μB_per_formula_unit": 3.9, "magnetisation_T": 0.25, "site_moments_μB": {"Hf": -0.06, "Ni1": 0.09, "Ni2": 0.4, "Ni3": 0.55, "Ni4": 0.31, "Ni5": 0.45}, "spin_polarisation_at_fermi_level_percent": -65, "with_spin_orbit": {"sizes_of_spin_moments_μB": {"Ni": {"from": 0.09, "to": 0.54}}, "net_spin_moment_μB_per_formula_unit": 3.8}, "without_it_on_the_same_k_points": {"sizes_of_spin_moments_μB": {"Ni": {"from": 0.09, "to": 0.54}}, "net_spin_moment_μB_per_formula_unit": 3.82}, "list_of_orders": [{"order": "parallel spins", "energy_meV_per_magnetic_atom": 0}, {"order": "spins opposed in none of the Ni2–Ni5 pairs at 2.49 Å, none of the Ni3–Ni5 pairs at 2.49 Å, none of the Ni2–Ni3 pairs at 3.45 Å, none of the Ni3–Ni3 pairs at 3.60 Å and all of the Ni4–Ni4 pairs at 3.79 Å", "energy_meV_per_magnetic_atom": 2.1}, {"order": "spins opposed in none of the Ni2–Ni5 pairs at 2.49 Å, none of the Ni3–Ni5 pairs at 2.49 Å, half of the Ni2–Ni3 pairs at 3.45 Å, none of the Ni3–Ni3 pairs at 3.60 Å and all of the Ni4–Ni4 pairs at 3.79 Å (0.3 to 0.6 μB on only 9/11 of the Ni)", "energy_meV_per_magnetic_atom": 11.5}]}, "ground_state": {"method": "r²SCAN", "program": "dft", "energy_above_hull_meV_per_atom": 16}, "notes_on_the_results": {"notes": ["By their coarse meshes of k-points, the list's energies can be several meV off.", "The polarisation is averaged over about 0.1 eV, and is negative since it favours the minority spin.", "The magnetic order is undecided, since the lowest states are too close to rank with confidence. One of them has opposed spins and no net moment, and the values are for another.", "This is the lowest state found from 36 collinear starts. The list's distances and energies, per magnetic atom, are from rougher runs with fewer k-points, on the structure relaxed from parallel spins. With the full k-points, and relaxed only where that promised a gain, the best other state lies 1.8 meV per magnetic atom higher. The list leaves out further states, from +33 up. The atoms that count as magnetic here are 11/12 of the Ni."]}}